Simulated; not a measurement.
{"property": "energy of a planar fault", "host": "GaP", "host_structure": "zinc-blende", "fault": "shifted antiphase boundary on (1 1 0)", "series": ["The shifted antiphase boundary on (1 1 0) in zinc-blende crystals", "Planar faults in zinc-blende GaP"], "definition": "The energy is the excess over the perfect crystal, for each unit of the fault's area. The two elements change places across the boundary, and one side is shifted by 1/4[1 -1 2], so that as built no like atoms bond. As it relaxed, its two sides moved 0.3 Å sideways from the ideal structure's.", "method": "r²SCAN, with plane waves and PAW, in a periodic cell of 60 atoms with no vacuum, and two boundaries in its 58 Å. The learned potential PET-MAD relaxed 4 shaken starts, and 4 in cells doubled in the plane. r²SCAN relaxed the ideal structure, the potential's lowest and a shake of the best, with the atoms and the cell's third vector free. No atom was added or removed. The plane waves faded out smoothly about a cutoff of 360 eV, with Gaussian smearing of 0.01 eV, and energies are taken to zero width. It was relaxed on 7×5×1 k-points, and its energy is on 12×9×1. The DFT code's search for lower electronic states ran on each final structure, and included magnetic ones. HSE06, PBEsol and LDA repeated it as single points on r²SCAN's structures, at 300, 300 and 300 eV. The structures were scaled by 0.998 for PBEsol and 0.989 for LDA, which brings the pure host to that functional's own volume. HSE06 took the coarser mesh, and its energies add r²SCAN's change from that to the finer one. TASK gave band edges alone. There is no spin–orbit coupling, and no vibration or temperature. Neighbours are listed out to 2.88 Å, or to 1.22 times the nearest one's distance if that is more.", "known_errors": "Boundaries of this sort haven't been checked against measurements. Cells half as long again moved 14 faults' energies by 1.2 mJ/m² (0.5%) on average, and at most by 9 (2.5%). A search with about three times the starts changed none of 19 boundaries drawn at random.", "fault_energy_mJ_per_m2": {"r2SCAN": 820, "HSE06": 801, "PBEsol": 767, "LDA": 824}, "agreement": "The methods agree on the sign. They span 57, or 7% of their mean size.", "band_edges": {"about": "These are one-electron levels of the repeated cell, with no exciton. Each shift is from the perfect crystal's edge, aligned by the atoms' potentials midway between faults, and a narrowing over the gap means that the bands overlap. r²SCAN looked for the edges at the crystal's valleys and along lines of the plane's zone, and the other functionals took its best k-points, which are in the cell's first two reciprocal vectors. A share is a level's within 4 Å of a fault's middle, where 27% of the atoms lie. A level that the fault binds weakly or repels depends on the faults' spacing. A shift away from the gap comes from the repetition, and a lone fault has none. Against 12 measured falls of an exciton's energy at stacking faults, HSE06's narrowing had a median error of 23% (0.03 eV). It was within 15% for six of seven faults in 4H-SiC and 78% too large for the (4,1) fault, and 31 to 52% too small in GaN, ZnO and GaAs. Other boundaries' levels weren't checked. Cells half as long again moved five narrowings by 0.02 eV (14%) on average, and more than doubled 3C-SiC's, which is polar.", "HSE06": {"perfect_gap_eV": 2.258, "narrowing_eV": 0.268, "last_filled_level": {"shift_eV": 0.178, "share_near_a_fault": 0.89, "k_in_the_plane": [0.0, 0.0]}, "first_empty_level": {"shift_eV": -0.09, "share_near_a_fault": 0.88, "k_in_the_plane": [0.0, 0.5]}}, "r2SCAN": {"perfect_gap_eV": 1.848, "narrowing_eV": 0.336, "last_filled_level": {"shift_eV": 0.169, "share_near_a_fault": 0.88, "k_in_the_plane": [0.0, 0.0]}, "first_empty_level": {"shift_eV": -0.167, "share_near_a_fault": 0.88, "k_in_the_plane": [0.0, 0.5]}}, "TASK": {"perfect_gap_eV": 2.381, "narrowing_eV": 0.404, "last_filled_level": {"shift_eV": 0.182, "share_near_a_fault": 0.89, "k_in_the_plane": [0.0, 0.0]}, "first_empty_level": {"shift_eV": -0.222, "share_near_a_fault": 0.66, "k_in_the_plane": [0.0, 0.139]}}, "agreement_on_the_narrowing": "The methods agree on the sign. They span 0.136, or 40% of their mean size."}, "at_the_fault_r2SCAN": {"energy_for_each_cell_of_the_plane_meV": 1076.2, "area_of_that_cell_ang2": 21.02, "on_the_coarser_mesh_mJ_per_m2": 820, "expansion_along_the_normal_ang": 0.335, "nearest_inequivalent_atoms": [{"element": "Ga", "height_ang": -5.0, "neighbours_ang": "4 P at 2.358", "bader_charge_e": 0.92}, {"element": "P", "height_ang": -4.98, "neighbours_ang": "2 Ga at 2.357, 2 Ga at 2.364", "bader_charge_e": -0.92}, {"element": "P", "height_ang": -3.09, "neighbours_ang": "1 Ga at 2.323, 2 Ga at 2.338, 1 Ga at 2.359", "bader_charge_e": -0.91}, {"element": "Ga", "height_ang": -3.06, "neighbours_ang": "3 P at 2.339, 1 P at 2.365", "bader_charge_e": 0.93}, {"element": "Ga", "height_ang": -1.25, "neighbours_ang": "1 P at 2.323, 2 P at 2.357, 1 P at 2.431", "bader_charge_e": 0.92}, {"element": "P", "height_ang": -1.15, "neighbours_ang": "1 Ga at 2.340, 2 Ga at 2.357, 1 Ga at 2.431", "bader_charge_e": -0.94}]}, "starts_on_the_coarser_mesh_r2SCAN": [{"start": "the ideal structure", "atoms": 60, "energy_mJ_per_m2": 820, "sideways_move_from_the_ideal_ang": 0.28, "ended": "as the one given"}, {"start": "the potential's lowest", "atoms": 60, "energy_mJ_per_m2": 820, "sideways_move_from_the_ideal_ang": 0.28}, {"start": "a shake of the best", "atoms": 60, "energy_mJ_per_m2": 820, "sideways_move_from_the_ideal_ang": 0.27}], "perfect_crystal_r2SCAN": {"space_group": "F-43m (216)", "unstrained_cell_to_which_the_indices_refer": {"a_ang": 5.452, "b_ang": 5.452, "c_ang": 5.452, "alpha": 90.0, "beta": 90.0, "gamma": 90.0}, "bulk_modulus_at_fixed_shape_and_sites_GPa": 88, "unstrained_gap_eV": 1.85, "atoms": [{"element": "Ga", "neighbours_ang": "4 P at 2.361", "bader_charge_e": 0.92}, {"element": "P", "neighbours_ang": "4 Ga at 2.361", "bader_charge_e": -0.92}]}, "structure_r2SCAN": {"space_group": "Pmmn (59)", "cell_ang": [[3.855, 0.0, 0.0], [0.0, 5.452, 0.0], [0.0, 0.0, 58.496]], "atoms_ang": ["Ga 1.928 2.864 0.617", "P 0.000 4.227 0.619", "Ga 0.000 0.138 2.547", "P 1.928 1.501 2.545", "Ga 1.928 2.864 4.471", "P 0.000 4.227 4.475", "Ga 0.000 0.137 6.405", "P 1.928 1.499 6.397", "Ga 1.928 2.870 8.317", "P 0.000 4.226 8.335", "Ga 0.000 0.156 10.254", "P 1.928 1.480 10.222", "Ga 1.928 2.900 12.060", "P 0.000 4.252 12.162", "P 1.928 2.563 14.467", "Ga 0.000 3.915 14.569", "P 0.000 -0.117 16.407", "Ga 1.928 1.207 16.375", "P 1.928 2.589 18.294", "Ga 0.000 3.945 18.313", "P 0.000 -0.136 20.232", "Ga 1.928 1.226 20.224", "P 1.928 2.588 22.154", "Ga 0.000 3.951 22.158", "P 0.000 -0.138 24.085", "Ga 1.928 1.225 24.082", "P 1.928 2.588 26.011", "Ga 0.000 3.951 26.012", "P 0.000 -0.138 27.939", "Ga 1.928 1.225 27.939", "P 1.928 2.588 29.867", "Ga 0.000 3.951 29.866", "P 0.000 -0.138 31.793", "Ga 1.928 1.225 31.795", "P 1.928 2.588 33.723", "Ga 0.000 3.951 33.719", "P 0.000 -0.136 35.645", "Ga 1.928 1.226 35.653", "P 1.928 2.589 37.583", "Ga 0.000 3.945 37.565", "P 0.000 -0.117 39.470", "Ga 1.928 1.207 39.502", "P 1.928 2.563 41.410", "Ga 0.000 3.915 41.308", "Ga 1.928 2.900 43.818", "P 0.000 4.252 43.715", "Ga 0.000 0.156 45.623", "P 1.928 1.480 45.655", "Ga 1.928 2.870 47.561", "P 0.000 4.226 47.542", "Ga 0.000 0.137 49.472", "P 1.928 1.499 49.480", "Ga 1.928 2.864 51.406", "P 0.000 4.227 51.402", "Ga 0.000 0.138 53.330", "P 1.928 1.501 53.333", "Ga 1.928 2.864 55.260", "P 0.000 4.227 55.259", "Ga 0.000 0.138 57.187", "P 1.928 1.501 57.187"]}, "run_times": ["r²SCAN relaxation of the perfect crystal, in the DFT code (2 atoms): 7 s on 8 vCPUs (AMD EPYC).", "a search of a boundary's structures on the learned potential PET-MAD (60 atoms): 52 s on 16 vCPUs (AMD EPYC).", "r²SCAN relaxation of a fault, with single points of it and of the perfect crystal, in the DFT code (60 atoms): 616 s on 16 vCPUs (AMD EPYC).", "HSE06 single points on r²SCAN's structures, in the DFT code (60 atoms): 879 s on 16 vCPUs (Intel Xeon 6975P-C).", "PBEsol search for the perfect crystal's volume, in the DFT code (2 atoms): 5 s on 8 vCPUs (AMD EPYC).", "PBEsol single points on r²SCAN's structures, in the DFT code (60 atoms): 104 s on 16 vCPUs (AMD EPYC).", "LDA search for the perfect crystal's volume, in the DFT code (2 atoms): 5 s on 8 vCPUs (AMD EPYC).", "LDA single points on r²SCAN's structures, in the DFT code (60 atoms): 207 s on 16 vCPUs (Intel Xeon).", "TASK single points on r²SCAN's structures, in the DFT code (60 atoms): 335 s on 16 vCPUs (AMD EPYC)."]}